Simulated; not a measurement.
{"formula": "Ti4W2Ge3C3", "space_group": "C2/c", "property": "orbital make-up of the electronic states", "method": {"name": "r²SCAN, with Löwdin's projections of the states", "program": "our DFT code", "known_error": "In our tests on 61 crystals, our DFT code and VASP agreed within 0.05 eV on a centre and 1 point on a share nine times in ten, but another choice of orbitals often changes a share by 10 to 60% of itself, and typically moves a centre by 0.1 eV, or by 0.3 for an early metal's d and 0.7 for a metal's p."}, "notes": ["Our DFT code projects the states on free atoms' orbitals, made orthogonal by Löwdin's method, and our own script averages over energy, so counts and shares are approximate.", "A shell's centre is the mean energy of the middle 80% of its filled states, over all its element's atoms, and its marks are the means around their 10% and 90% points. Its count includes its share of the bonds, so a formally empty shell has one too.", "Energies are from the Fermi level, and states are counted down to −17 eV. A shell may have gaps between its marks, so its centre is a mean and needn't be a level. Weight in a distant band can pull a mark far out, and the centre too.", "Densities of states are of both spins, and are converged to about 5%, except beside narrow peaks and in dips. Those at the Fermi level are averaged over about 0.1 eV, so beside a steep edge they take in its tail.", "The rest of the states lies in shells that aren't named, such as most elements' outer s, or in no orbital, as between the atoms. Most metals' empty p shells aren't projected on, so their neighbours' counts and shares take in part of that weight.", "These states are calculated without spin–orbit coupling, which would split W 5d."], "values": {"filled_shells": {"Ti 3d": {"electrons_per_atom": 2.9, "centre_eV": -2.89, "lower_mark_eV": -7.5, "upper_mark_eV": -0.4}, "W 5d": {"electrons_per_atom": 4.9, "centre_eV": -3.83, "lower_mark_eV": null, "upper_mark_eV": -0.8}, "Ge 4s": {"electrons_per_atom": 1.4, "centre_eV": -9.12, "lower_mark_eV": -11.4, "upper_mark_eV": -4.9}, "Ge 4p": {"electrons_per_atom": 2.9, "centre_eV": -3.65, "lower_mark_eV": null, "upper_mark_eV": -1.4}, "C 2p": {"electrons_per_atom": 3.3, "centre_eV": -4.69, "lower_mark_eV": -6.3, "upper_mark_eV": -2.9}}, "states_at_the_fermi_level_per_eV_per_atom": 0.48, "mean_states_per_eV_per_atom_in_ranges_from_the_fermi_level": {"−1.5 to 0 eV": 0.36, "−0.3 to 0 eV": 0.47, "0 to 0.3 eV": 0.48, "0 to 1.5 eV": 0.56}, "shares_at_the_fermi_level_percent": {"Ti 3d": 58, "W 5d": 22, "Ge 4p": 13, "C 2p": 4, "Ge 4s": 1, "the rest": 3}, "states_at_the_fermi_level_per_eV_per_atom_of_its_element": {"Ti 3d": 0.83, "W 5d": 0.64, "Ge 4s": 0.026, "Ge 4p": 0.25, "C 2p": 0.068}}, "structure": {"cell": {"a": 9.298, "b": 5.392, "c": 13.013, "beta": 103.82}, "sites": [["Ti", "8f", 0.1139, 0.0804, 0.093], ["Ti", "8f", 0.2176, 0.0852, 0.4071], ["W", "8f", 0.0574, 0.414, 0.9147], ["Ge", "4e", 0, 0.9022, 0.25], ["Ge", "8f", 0.1603, 0.4243, 0.2499], ["C", "4c", 0.25, 0.25, 0], ["C", "8f", 0.0848, 0.2456, 0.5]], "relaxed_in": "r²SCAN", "starting_structure": "a calculated one from the Open Quantum Materials Database"}, "ground_state": {"method": "r²SCAN", "program": "our DFT code", "energy_above_hull_meV_per_atom": 35, "magnetic_order": "none"}, "notes_on_the_results": {"notes": ["Part of W 5d lies far down, among the s bands, which pull its lower mark down to −8.6 eV, so that isn't given as a value.", "Part of Ge 4p lies far down, among the s bands, which pull its lower mark down to −7.9 eV, so that isn't given as a value.", "Within 1.5 eV of the Fermi level the density of states, per eV and atom and averaged over about 0.1 eV, is highest (0.65) at the upper end of that range. Within 1.5 eV of the Fermi level it is lowest (0.24) at −0.95 eV."]}, "run_times": {"this_property": ["Our DFT code, r²SCAN single point with density of states (24 atoms, 8×8×8 k-mesh, 15×15×15 k-mesh for the density of states): 8.9 min on 16 vCPUs (Intel Xeon)."]}}